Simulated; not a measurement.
{"material": "amorphous Si₈₃Zr₁₇ oxynitride with 16% N", "nominal_atomic_percent": {"N": 10.39, "O": 54.55, "Si": 29.1, "Zr": 5.96}, "how_its_cells_were_made": "The learned potential PET-MAD-S 1.6 cooled 6 melts of about 98 atoms (starting temperature 4000 to 4500 K) at 88 to 99 K/ps, with its pressure corrected to DFT's, to 45% of their starting temperature, and then to 300 K in a few ps. VASP, in r²SCAN+rVV10 without spin, then relaxed each glass's atoms and volume at 0 K. Springs kept the hot anions from pairing. So fast a quench leaves more disorder than a real glass has, and the composition may really crystallise or unmix.", "cell": "Number 1 of 6. One cell's values scatter about the glass's.", "atoms_in_the_cell": {"N": 10, "O": 55, "Si": 29, "Zr": 6}, "structure": {"method": "A learned potential's quench, last relaxed in r²SCAN+rVV10 by our DFT code.", "cubic_cell_side_angstrom": 10.988, "positions_angstrom": {"N": [[6.97, 4.11, 8.13], [5.61, 1.11, 4.19], [2.92, 2.23, 10.83], [8.48, 5.89, 7.35], [2.23, 0.91, 8.18], [2.7, 7.52, 9.92], [4.98, 5.92, 9.84], [0.52, 3.87, 0.62], [9.45, 9.82, 0.88], [4.77, 9.41, 4.67]], "O": [[0.83, 2.88, 9.16], [5.5, 3.46, 2.25], [8.02, 8.76, 7.62], [6.6, 7.82, 3.33], [2.56, 3.16, 2.36], [4.04, 8.17, 2.24], [3.76, 4.84, 6.67], [10.44, 3.49, 4.77], [6.62, 10.53, 6.42], [1.87, 4.52, 4.7], [5.9, 10.02, 2.26], [9.85, 6.03, 0.74], [0.83, 0.54, 10.45], [7.91, 3.87, 5.4], [2.95, 5.14, 0.59], [7.99, 3.67, 1.62], [0.82, 8.52, 1.6], [9.59, 10.0, 5.73], [5.82, 9.62, 8.84], [3.07, 10.43, 0.48], [8.72, 2.03, 3.55], [7.59, 6.41, 9.8], [8.38, 7.58, 5.27], [8.98, 1.7, 6.19], [10.83, 10.07, 3.45], [2.96, 2.46, 5.87], [4.37, 1.12, 1.98], [2.83, 4.74, 9.11], [6.43, 5.74, 1.1], [5.77, 8.01, 6.69], [4.18, 0.28, 6.4], [5.26, 0.51, 10.67], [0.05, 5.52, 3.07], [10.88, 5.94, 5.62], [10.53, 0.14, 8.17], [8.14, 10.98, 9.37], [9.48, 1.7, 0.9], [6.22, 8.21, 0.11], [1.25, 4.18, 7.13], [9.17, 4.33, 9.86], [1.34, 9.35, 8.41], [10.27, 7.84, 7.24], [9.49, 7.83, 2.78], [8.41, 5.82, 3.19], [1.04, 10.74, 6.0], [3.98, 6.94, 5.14], [1.68, 6.92, 7.37], [3.44, 8.67, 7.2], [4.47, 4.53, 4.26], [4.45, 2.37, 8.04], [0.75, 8.34, 5.19], [7.11, 1.14, 1.73], [0.33, 5.48, 9.43], [6.11, 3.44, 10.75], [6.18, 5.63, 5.89]], "Si": [[0.06, 9.82, 5.05], [6.46, 9.21, 7.47], [9.01, 2.76, 4.97], [1.27, 4.37, 8.73], [5.26, 8.77, 3.12], [1.73, 1.64, 9.7], [10.5, 4.82, 10.75], [8.05, 7.31, 3.73], [8.75, 7.46, 6.86], [0.29, 4.84, 4.52], [2.36, 8.09, 8.32], [6.49, 4.12, 1.18], [8.4, 2.14, 1.97], [1.06, 10.76, 7.66], [3.46, 1.49, 7.16], [3.33, 5.92, 10.18], [2.12, 3.67, 0.88], [8.13, 5.16, 8.92], [4.36, 8.29, 5.92], [9.77, 6.15, 2.32], [5.84, 0.63, 2.59], [0.47, 7.24, 6.35], [4.65, 5.51, 5.47], [5.33, 10.92, 5.33], [6.25, 6.63, 10.71], [7.37, 4.79, 6.61], [2.47, 4.01, 6.11], [3.86, 0.89, 0.41], [10.41, 9.21, 2.09]], "Zr": [[8.79, 0.05, 7.2], [5.19, 3.89, 9.1], [6.66, 10.12, 10.57], [9.87, 0.27, 10.59], [2.64, 8.59, 0.84], [4.13, 2.82, 3.45]]}}, "density": {"method": "The volume that VASP's r²SCAN+rVV10 gave after the learned potential's quench.", "known_error": "It was 4% from the measured density (root mean square) in 45 oxide glasses and dense films.", "g_per_cm3": 2.98}, "thermal_conductivity": {"method": "Calculated by the harmonic theory of Allen and Feldman, in r²SCAN+rVV10 without spin, by our plane-wave PAW DFT code. That relaxed the cell's atoms again at its volume, to 0.003 eV/Å, and found its force constants by perturbation theory, at 500 eV and Γ. They were interpolated to 4×4×4 wavevectors, with the long-ranged forces of the Born charges. A mode's diffusivity sums its couplings to the others by the heat flux, and we gave that sum's delta function a Gaussian's standard deviation of 1.5 meV, which is four spacings of the lower half of the modes. The modes have Bose–Einstein statistics, and the structure is frozen at every temperature. Anharmonicity, the long free paths of sound waves, any electrons' heat and a film's interfaces are left out.", "known_error": "It usually reads low, and it failed its check on films. For about 55 bulk oxide glasses at room temperature, it gave a median 0.8 of the measured value, and 0.65 to 1.1 for eight in ten. About a quarter of those were measured as diffusivities, which we multiplied by our own heat capacities. For 19 oxide and nitride films the median was 0.8 too, but that range was 0.5 to 1.6, and it predicted the changes between one laboratory's films no better than assuming none. In–Zn and In–Ga–Zn oxides read 0.45 to 0.75, and no oxide of Hf or Zr could be checked. Other temperatures are nearly unchecked, and the cold values can be much lower still, as Si₃N₄'s was at 100 K.", "at_300_k_w_per_m_k": 0.862, "along_x_y_and_z_at_300_k_w_per_m_k": [0.85, 0.849, 0.887], "by_temperature_w_per_m_k": {"100 K": 0.425, "150 K": 0.594, "200 K": 0.711, "250 K": 0.797, "300 K": 0.862, "400 K": 0.953, "500 K": 1.01, "600 K": 1.05}}, "dielectric_response": {"method": "Perturbation theory in r²SCAN+rVV10 by our DFT code, on a shifted 2×2×2 mesh, with the ions' part from the harmonic modes at Γ. One soft mode can dominate that part in a cell.", "known_error": "These weren't themselves checked against measurements. In 356 oxide cells both constants were a median 2% above those of a method in VASP, whose static constant erred by about 25% against measured oxides. That one was 1.6 to 1.8 times too high for five of nine films with much La or Zr, and only 0.4 to 0.6 of the four highest measured constants, those of Nb₂O₅, SrTa₂O₆, LaLuO₃ and a bismuth borate.", "electronic_dielectric_constant": 2.88, "static_dielectric_constant": 6.34, "mean_born_charges_e": {"N": -2.17, "O": -1.86, "Si": 3.38, "Zr": 4.33}}, "run_times": ["r²SCAN+rVV10 relaxation, perturbation theory with a field and Allen–Feldman sums in our DFT code (100 atoms): 448 s on 16 vCPUs (AMD EPYC)."]}